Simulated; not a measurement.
{"material": "amorphous Ta₇₂Sr₂₈ oxide", "family": "amorphous high-κ oxides", "design": {"base": "Ta", "second": "Sr", "second_percent": 28, "third": null, "third_percent": 0, "fourth": null, "fourth_percent": 0, "nitrogen": 0}, "nominal_atomic_percent": {"O": 67.53, "Sr": 9.09, "Ta": 23.38}, "method": "One cell of this glass, which learned potentials quenched from the melt and DFT then relaxed. One cell's values scatter about the glass's. Springs kept the hot anions from pairing. So fast a quench leaves more disorder than a real glass has, and the composition may really crystallise or unmix. VASP then calculated the cells in r²SCAN+rVV10 at one k-point, without spin. A cell counts as relaxed if no force is over 0.15 eV/Å. A learned potential proposes how the ions follow a strain or a field, and directions in which it slides are pinned. That can leave one cell's modulus a fifth too high. The moduli are Voigt's averages, an upper bound. Neighbours are counted within 1.32 times the cation's usual distance to its three nearest anions, and their means are over the cations. The mean bond length averages each kind of bond's median. The formation energy is from the elements' crystals and molecules, whose runs had their own cutoff and k-meshes, with no correction. The electrons' responses are plain r²SCAN's. The spectrum is of independent electrons on a finer mesh, with the empty bands raised by HSE06's shift. Tauc's line is fitted where α is 30,000 to 200,000 per cm, and no gap is given where it ends well below the cells' lowest transitions. The index is at 633 nm, from ε∞ in a finite field, with that spectrum's dispersion.", "check_against_measurements": {"summary": "Against measurements on dense films and bulk glasses of oxides and oxynitrides, this method's mean error, and its root-mean-square error in a change, were: density 1% low and 5% (45 cases); Young's modulus 18% low and 21% (29 cases); index 1% high and 3% (34 cases); dielectric constant κ 3% low and 37% (76 cases); Tauc gap 13% low and 23% (31 cases, and 1 with no value). Over amorphous materials of all sorts, they were 1% high and 2% for 50 bond lengths, and 1% high and 13% for 53 coordination numbers. No formation energy or thermal conductivity was compared.", "properties": {"density": {"bar": "met", "least_change_taken_as_resolved": "12%"}, "Young's modulus": {"bar": "missed, with an error in a change of 21% (23% among films), against a bar of 11% and 64% for predicting no change", "least_change_taken_as_resolved": "26%"}, "refractive index": {"bar": "missed, with an error in a change of 4.1% among films, against a bar of 3.5% and 19% for predicting no change", "least_change_taken_as_resolved": "7%"}, "dielectric constant κ": {"bar": "missed, with an error in a change of 37% (45% among films), against a bar of 15% and 90% for predicting no change", "least_change_taken_as_resolved": "57%"}, "Tauc gap": {"bar": "missed, with an error in a change of 23%, against a bar of 9% and 39% for predicting no change", "least_change_taken_as_resolved": "26%"}, "mean bond length": {"bar": "missed, with an error in a change of 2.7% among films, against a bar of 2% and 22% for predicting no change", "least_change_taken_as_resolved": "4%"}, "mean coordination number": {"bar": "missed, with an error in a change of 13% (15% among films), against a bar of 10% and 69% for predicting no change", "least_change_taken_as_resolved": "17%"}}}, "atoms_in_the_cell": {"O": 69, "Sr": 9, "Ta": 24}, "density_g_per_cm3": 7.304, "youngs_modulus_gpa": 103.562, "mean_coordination": 6.333, "mean_bond_length_angstrom": 2.198, "formation_energy_ev_per_atom": -3.164, "bulk_modulus_gpa": 79.55, "shear_modulus_gpa": 40.359, "failures": [], "structure_from_the_learned_potential": {"cubic_cell_side_angstrom": 11.291, "positions_angstrom": {"O": [[3.852, 4.199, 4.77], [2.528, 2.272, 7.812], [7.03, 7.302, 7.704], [8.93, 6.283, 9.69], [10.634, 0.677, 9.028], [10.183, 2.543, 7.135], [9.01, 7.885, 5.894], [5.19, 8.915, 0.463], [1.369, 8.42, 7.091], [9.552, 3.843, 4.65], [5.216, 0.08, 0.331], [0.265, 8.743, 4.426], [2.703, 7.088, 4.492], [3.858, 9.023, 6.113], [6.683, 2.826, 5.165], [5.838, 6.474, 10.816], [6.528, 0.716, 2.382], [4.284, 11.104, 3.12], [10.618, 6.036, 3.035], [1.837, 10.555, 5.121], [11.007, 1.082, 0.816], [0.041, 4.917, 7.998], [11.263, 9.519, 1.117], [5.203, 5.836, 3.098], [10.136, 3.311, 2.134], [8.638, 5.515, 1.224], [9.205, 8.247, 2.993], [3.182, 4.67, 7.461], [4.438, 1.825, 9.828], [8.173, 0.58, 5.536], [0.391, 7.018, 10.983], [5.841, 4.156, 8.622], [4.893, 2.565, 3.086], [6.131, 5.172, 5.686], [8.35, 4.84, 6.88], [2.162, 3.042, 2.757], [2.199, 7.91, 1.927], [9.213, 10.586, 11.102], [10.266, 4.313, 10.788], [7.653, 2.106, 7.719], [3.642, 10.588, 9.176], [1.498, 0.514, 2.761], [8.531, 10.767, 8.121], [2.958, 7.736, 10.541], [10.844, 6.074, 5.629], [9.059, 7.999, 0.402], [1.015, 3.723, 5.714], [3.047, 5.488, 1.674], [7.04, 2.104, 11.247], [11.053, 1.672, 3.934], [2.639, 10.159, 0.504], [9.948, 10.727, 3.118], [5.045, 3.75, 0.736], [7.28, 3.968, 2.882], [6.138, 9.05, 9.258], [3.124, 1.627, 5.051], [4.885, 2.651, 6.955], [7.33, 9.656, 1.931], [5.906, 10.401, 7.1], [4.296, 7.529, 8.308], [6.174, 7.914, 5.464], [10.772, 11.257, 6.065], [3.053, 4.214, 10.186], [1.584, 0.873, 10.234], [8.238, 6.185, 4.144], [4.781, 8.479, 2.84], [0.634, 9.603, 9.935], [1.234, 3.275, 0.542], [3.522, 1.747, 1.06]], "Sr": [[7.245, 4.454, 10.598], [1.906, 6.508, 8.578], [5.619, 0.609, 5.345], [8.534, 1.66, 3.469], [0.373, 2.989, 9.441], [1.564, 11.068, 7.784], [8.606, 8.576, 9.164], [6.491, 0.271, 9.263], [6.985, 7.142, 1.926]], "Ta": [[4.055, 3.288, 8.686], [5.502, 8.622, 7.193], [3.093, 3.85, 0.808], [5.53, 10.135, 1.874], [9.191, 0.789, 7.033], [5.678, 4.172, 3.998], [10.205, 7.401, 4.435], [5.668, 1.887, 1.119], [9.964, 6.052, 11.15], [10.541, 4.309, 6.45], [1.515, 8.53, 0.261], [3.592, 6.996, 2.874], [6.786, 3.585, 6.959], [3.165, 1.373, 3.199], [10.988, 11.118, 10.617], [9.372, 9.45, 1.539], [9.187, 4.786, 3.067], [0.418, 2.303, 2.039], [2.125, 8.707, 5.489], [0.095, 11.14, 4.261], [2.785, 3.372, 6.077], [7.504, 6.667, 5.995], [4.909, 7.88, 10.151], [3.282, 0.24, 10.673]]}}, "structure_relaxed_by_dft": {"cubic_cell_side_angstrom": 11.233, "positions_angstrom": {"O": [[3.823, 4.207, 4.729], [2.528, 2.259, 7.781], [6.999, 7.274, 7.671], [8.936, 6.239, 9.632], [10.585, 0.615, 8.903], [10.126, 2.528, 7.104], [8.979, 7.86, 5.832], [5.18, 8.843, 0.478], [1.355, 8.412, 7.039], [9.479, 3.814, 4.621], [5.195, 0.089, 0.353], [0.285, 8.708, 4.352], [2.705, 7.001, 4.533], [3.843, 9.043, 6.079], [6.658, 2.795, 5.135], [5.85, 6.411, 10.769], [6.468, 0.699, 2.44], [4.218, 11.035, 3.116], [10.559, 5.999, 2.941], [1.851, 10.522, 5.034], [10.895, 1.077, 0.754], [0.017, 4.917, 7.967], [11.212, 9.527, 1.076], [5.201, 5.807, 3.07], [10.039, 3.266, 2.106], [8.548, 5.476, 1.206], [9.124, 8.225, 2.972], [3.141, 4.675, 7.449], [4.414, 1.833, 9.814], [8.126, 0.538, 5.515], [0.434, 6.96, 10.98], [5.821, 4.131, 8.593], [4.833, 2.542, 3.094], [6.108, 5.145, 5.661], [8.33, 4.829, 6.836], [2.128, 3.045, 2.731], [2.172, 7.912, 2.005], [9.138, 10.504, 10.991], [10.208, 4.266, 10.777], [7.624, 2.085, 7.696], [3.659, 10.513, 9.138], [1.459, 0.518, 2.682], [8.459, 10.684, 8.087], [2.966, 7.683, 10.53], [10.811, 6.04, 5.556], [9.06, 7.939, 0.411], [0.994, 3.7, 5.678], [2.997, 5.481, 1.684], [7.042, 2.075, 11.223], [11.003, 1.666, 3.915], [2.68, 10.109, 0.538], [9.876, 10.684, 3.065], [5.016, 3.741, 0.772], [7.221, 3.865, 2.817], [6.119, 9.004, 9.222], [3.072, 1.631, 5.046], [4.85, 2.687, 6.898], [7.3, 9.634, 1.878], [5.872, 10.396, 7.097], [4.261, 7.506, 8.262], [6.133, 7.898, 5.435], [10.726, 11.175, 6.031], [3.039, 4.234, 10.145], [1.563, 0.842, 10.173], [8.182, 6.137, 4.101], [4.762, 8.446, 2.865], [0.684, 9.515, 9.869], [1.229, 3.22, 0.497], [3.508, 1.739, 1.073]], "Sr": [[7.272, 4.402, 10.536], [1.859, 6.508, 8.564], [5.58, 0.59, 5.309], [8.492, 1.64, 3.473], [0.341, 2.961, 9.38], [1.604, 11.012, 7.72], [8.586, 8.524, 9.13], [6.488, 0.266, 9.263], [6.933, 7.127, 1.875]], "Ta": [[4.021, 3.304, 8.658], [5.472, 8.612, 7.17], [3.064, 3.836, 0.824], [5.48, 10.086, 1.891], [9.153, 0.758, 7.011], [5.653, 4.146, 3.982], [10.162, 7.358, 4.357], [5.655, 1.893, 1.15], [9.934, 6.026, 11.125], [10.465, 4.299, 6.412], [1.533, 8.5, 0.305], [3.571, 6.945, 2.896], [6.756, 3.565, 6.925], [3.12, 1.372, 3.191], [10.94, 11.028, 10.525], [9.305, 9.447, 1.522], [9.111, 4.745, 3.022], [0.394, 2.279, 1.994], [2.124, 8.664, 5.435], [0.107, 11.073, 4.223], [2.77, 3.377, 6.047], [7.476, 6.656, 5.956], [4.901, 7.816, 10.113], [3.28, 0.255, 10.618]]}}, "run_times": ["melt and quench on the learned potential PET-MAD-S 1.6 (with VASP's single points, to correct its pressure), 6 runs (102 to 104 atoms): 4,953 to 8,450 s each on 4 vCPUs (AMD EPYC).", "r²SCAN+rVV10 relaxation in VASP, 6 runs (102 to 104 atoms): 557 to 1,632 s each on 16 vCPUs (AMD EPYC, Intel Xeon).", "r²SCAN response to a field in VASP, 4 runs (102 to 104 atoms): 935 to 3,494 s each on 16 vCPUs (AMD EPYC, Intel Xeon).", "r²SCAN response to a field in VASP (again, by damped steps, as the Born charges had missed their sum rule) (102 atoms): 3,968 s on 16 vCPUs (AMD EPYC).", "r²SCAN+rVV10 force constants in VASP, 4 runs (102 to 104 atoms): 395 to 772 s each on 16 vCPUs (AMD EPYC, Intel Xeon).", "r²SCAN+rVV10 elastic constants in VASP, 5 runs (102 to 104 atoms): 896 to 1,693 s each on 16 vCPUs (AMD EPYC, Intel Xeon).", "HSE06 levels in VASP, 4 runs (102 to 104 atoms): 137 to 237 s each on 16 vCPUs (AMD EPYC, Intel Xeon).", "r²SCAN optical spectrum in VASP, 4 runs (102 to 104 atoms): 671 to 1,007 s each on 16 vCPUs (AMD EPYC, Intel Xeon).", "r²SCAN+rVV10 elastic constants in VASP, with no result: 1,144 s on 16 vCPUs (AMD EPYC)."]}